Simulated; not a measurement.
{"formula": "Ac4Ni3FeO12", "space_group": "P-1", "property": "magnetic ground state among collinear orders", "method": {"name": "r²SCAN+U (U = 2.4 eV on Ni and 2.5 eV on Fe)", "program": "dft", "known_error": "On oxides and halides with a U in our tests, it told rightly whether a magnet has a net moment or is an antiferromagnet in 158 of 184, missed measured ordered moments by 0.3 μB on average, and gave an order to 10 of 11 that really have none. Its competing phases and elements may have used any of our builds. Put on one zero, their energies agreed within 0.13 meV per atom in nine of ten, but about one magnetic run in fifty ended in another state."}, "notes": ["The moments are spins alone, and a site's is that within a sphere whose radius is about 0.4 of its atom's shortest bond.", "A label such as Ni1 counts that element's sites, in the structure's order.", "The values with spin–orbit coupling rest on a further run, with no atom moved and the spins started along c. All the others leave it out.", "The polarisation is averaged over about 0.1 eV."], "caution": "Some of these results are doubtful; see the notes after them.", "values": {"magnetic_order": "ferromagnetic", "kind_of_order_is_decided_in_this_method": true, "net_moment_μB_per_formula_unit": 8.0, "magnetisation_T": 0.39, "site_moments_μB": {"Ni1": 1.27, "Ni2": 1.42, "Ni3": 1.33, "Fe": 3.64, "O1": -0.06, "O2": -0.06, "O3": 0.04, "O4": 0.04, "O5": -0.06}, "spin_polarisation_at_fermi_level_percent": 100, "whole_band_gap_of_the_insulating_spin_eV": 2.58, "with_spin_orbit": {"sizes_of_spin_moments_μB": {"Ni": {"from": 1.26, "to": 1.43}, "Fe": 3.64}, "net_spin_moment_μB_per_formula_unit": 7.99}, "without_it_on_the_same_k_points": {"sizes_of_spin_moments_μB": {"Ni": {"from": 1.26, "to": 1.43}, "Fe": 3.65}, "net_spin_moment_μB_per_formula_unit": 8.0}, "list_of_orders": [{"order": "parallel spins", "energy_meV_per_magnetic_atom": 0}, {"order": "spins opposed in 1/4 of the Ni1–Ni3 pairs at 3.92 Å, 1/4 of the Fe–Ni2 pairs at 3.92 Å, none of the Ni1–Ni2 pairs at 3.93 Å and none of the Fe–Ni3 pairs at 3.93 Å", "energy_meV_per_magnetic_atom": 28}, {"order": "spins opposed in none of the Ni1–Ni3 pairs at 3.92 Å, none of the Fe–Ni2 pairs at 3.92 Å, half of the Ni1–Ni2 pairs at 3.93 Å and half of the Fe–Ni3 pairs at 3.93 Å", "energy_meV_per_magnetic_atom": 30}, {"order": "Fe opposed to Ni (spins opposed in none of the Ni1–Ni3 pairs at 3.92 Å, all of the Fe–Ni2 pairs at 3.92 Å, none of the Ni1–Ni2 pairs at 3.93 Å and all of the Fe–Ni3 pairs at 3.93 Å)", "energy_meV_per_magnetic_atom": 129}]}, "structure": {"cell": {"a": 5.545, "b": 5.547, "c": 7.857, "alpha": 90, "beta": 89.93, "gamma": 90}, "sites": [["Ni", "1a", 0, 0, 0], ["Ni", "1b", 0, 0, 0.5], ["Ni", "1e", 0.5, 0.5, 0], ["Fe", "1h", 0.5, 0.5, 0.5], ["Ac", "2i", 0, 0.4998, 0.2455], ["Ac", "2i", 0.5, 0.0001, 0.7545], ["O", "2i", -0.0001, 0.9913, 0.7516], ["O", "2i", 0.2415, 0.2587, 0.9959], ["O", "2i", 0.2416, 0.7353, 0.496], ["O", "2i", 0.2647, 0.2416, 0.5041], ["O", "2i", 0.2588, 0.7585, 0.004], ["O", "2i", 0.5, 0.5078, 0.7487]], "relaxed_in": "r²SCAN+U (U = 2.4 eV on Ni and 2.5 eV on Fe)", "starting_structure": "a guess, made by putting other elements into another crystal's structure, and relaxing or resizing it with learned potentials"}, "ground_state": {"method": "r²SCAN+U", "program": "dft", "energy_above_hull_meV_per_atom": 0}, "notes_on_the_results": {"notes": ["By their coarse meshes of k-points, the list's energies can be several meV off.", "The crystal's structure is within 0.1 Å of space group P4/m.", "The pairs that O bridges at over 140° are Fe–O–Ni at 3.92 Å (174 to 177°); and Ni–O–Ni at 3.92 Å (176 to 177°).", "This is the lowest state found from 36 collinear starts. The list's distances and energies, per Ni or Fe atom, are from rougher runs with fewer k-points, on the structure relaxed from parallel spins. With the full k-points, the best other state of short period (spins opposed in none of the Ni1–Ni3 pairs at 3.92 Å, none of Fe–Ni2 at 3.92 Å, half of Ni1–Ni2 at 3.93 Å and half of Fe–Ni3 at 3.93 Å) lies 28 meV per Ni or Fe atom higher. An order that turns over less often, as with two layers up and two down, or unevenly, as with one spin in four, lies closer to parallel spins, at +26 meV per Ni or Fe atom with the full k-points, but isn't counted as the best other state. The list leaves out further states, from +58 up.", "The electrons with a U may settle in several states, and this is the lowest that a search found in this cell.", "It is a half-metal, with its gap in the minority spin.", "The crystal comes out as a metal with its U, which suits insulators: a U favours moments, and an order of charges or orbitals that would open a gap can be missed."]}}